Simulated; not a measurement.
{"formula": "NaLi6SbO6", "space_group": "R-3m", "property": "electric field gradients and quadrupole couplings", "method": {"name": "r²SCAN", "program": "dft", "known_error": "In our tests on 74 crystals, 83 quadrupole couplings of various elements lay typically 10% from the measured ones, and within 25% four times in five, though small ones can be far off."}, "notes": ["The gradients are for atoms at rest. Vzz is the tensor's principal value of largest size. A coupling is the size of eQVzz/h, for the isotope's tabulated quadrupole moment Q (Stone, IAEA, INDC(NDS)-0833, 2021).", "Spin–orbit coupling is left out, which can move the gradients at and beside Sb. In our tests it moved some heavy elements' by next to nothing, and Bi's in Bi₂Se₃ by over half.", "The remaining notes are on the crystal's structure and ground state.", "The gap in r²SCAN is typically 20 to 30% too narrow, by our tests."], "values": {"sites": {"Na": {"Vzz_1e21_V_per_m2": -0.72, "asymmetry": 0.0, "isotope": "23Na", "quadrupole_coupling_size_MHz": 1.81, "highest_NQR_line_MHz": 0.905}, "Li": {"Vzz_1e21_V_per_m2": 0.2, "asymmetry": 0.34, "isotope": "7Li", "quadrupole_coupling_size_MHz": 0.195, "highest_NQR_line_MHz": 0.099}, "Sb": {"Vzz_1e21_V_per_m2": 3.12, "asymmetry": 0.0, "Vzz_axis": "along c", "isotope": "121Sb", "quadrupole_coupling_size_MHz": 40.9, "highest_NQR_line_MHz": 12.3}, "O": {"Vzz_1e21_V_per_m2": 7.65, "asymmetry": 0.3, "isotope": "17O", "quadrupole_coupling_size_MHz": 4.74, "highest_NQR_line_MHz": 1.4}}}, "structure": {"cell": {"a": 8.192, "c": 7.054}, "sites": [["Na", "3a", 0, 0, 0], ["Li", "18g", 0.3441, 0, 0.5], ["Sb", "3b", 0, 0, 0.5], ["O", "18h", 0.1179, 0.8821, 0.6574]], "relaxed_in": "r²SCAN", "starting_structure": "a calculated one, made by putting other elements into a structure from the Materials Project or the Crystallography Open Database and relaxing it with the learned potential PET-OMat"}, "ground_state": {"method": "r²SCAN", "program": "dft", "energy_above_hull_meV_per_atom": 0, "magnetic_order": "none"}, "notes_on_the_results": {"notes": ["By Löwdin's projections, Sb's p orbital along the axis of Vzz holds 0.61 electrons, and the two across it 0.62 each on average. These counts move charge from anions to cations, so they compare only between sites with like neighbours, and to about 0.03 electron. In our tests an imbalance of under 0.2 electron followed the gradient poorly."]}, "run_times": {"this_property": ["r²SCAN single point with electric field gradients (14 atoms, 7×7×7 k-mesh): 12 s on 4 vCPUs (Intel Xeon).", "r²SCAN single point (14 atoms, 7×7×7 k-mesh): 21 s on 4 vCPUs (Intel Xeon).", "Together these used 2.2 vCPU-minutes."]}}